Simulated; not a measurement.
{"formula": "CaCuSi2", "space_group": "P2_1/m", "property": "optical response and colour of a metal", "method": {"name": "r²SCAN", "program": "dft", "known_error": "In our tests on 21 metals, its reflectance near 633 nm missed the measured one by 4 percentage points in the median, but by 19 to 28 in copper, TiN and AuAl₂, and in an earlier test by 38 in VN."}, "notes": ["The spectrum is that of independent particles, without local fields or spin–orbit coupling. The free electrons' damping isn't calculated, but taken as 0.1 eV. The transitions between bands are smeared by 0.1 eV, and their lifetimes, which would smooth peaks and dips, are left out.", "A reflectance is a flat surface's at normal incidence, and the colour is that of its mirror reflection in daylight. They and ε are means over polarisations. The film is free-standing and has that mean ε, and the sunlight is AM1.5G. The sphere is far smaller than the wavelength, and a value for a range is a mean over photon energy.", "r²SCAN puts the filled d bands of Cu too high, so any transitions from them begin too low, in a true metal by some tenths of an eV.", "The lowest plasmon is taken as the first energy at which ε₁ rises through zero with an ε₂ under 2, or under 5 if that zero is sharp. The strongest peak of energy loss can lie far higher. Over 8 eV ε₁ often grazes zero, so the plasmon can be many eV wide, and another zero could have counted. Its energy hasn't been tested against measurement."], "values": {"unscreened_plasma_energy_of_free_electrons_eV": 3.66, "least_unscreened_plasma_energy_over_polarisations_eV": 1.73, "polarisation_of_plasmon_and_onset": "in the direction in which the crystal conducts best", "lowest_plasmon_eV": 14.96, "interband_onset_eV": null, "reflectance_percent": {"450 nm": 48, "550 nm": 46, "633 nm": 45, "650 nm": 45}, "permittivity_at_633_nm": {"ε1": 7.1, "ε2": 15}, "interband_ε2": {"0.5 eV": 15, "0.75 eV": 26, "1 eV": 27, "1.25 eV": 18, "1.5 eV": 15, "2 eV": 15, "3 eV": 17, "5 eV": 8.3}, "colour_CIELAB": {"L*": 73, "a*": 0, "b*": -2, "C*": 2}, "sunlight_absorbed_by_an_opaque_piece_percent": 50, "daylight_through_a_10_nm_film_percent": 27, "width_of_hyperbolic_range_eV": 0.28, "absorption_of_a_small_sphere_in_water_um2_per_um3": {"400 to 700 nm": 12, "700 to 1350 nm": 6.8}, "mean_interband_ε2_from_800_to_2500_nm": 21}, "structure": {"cell": {"a": 4.199, "b": 3.847, "c": 8.911, "beta": 101.64}, "sites": [["Ca", "2e", 0.0908, 0.25, 0.208], ["Cu", "2e", 0.3684, 0.25, 0.6543], ["Si", "2e", 0.462, 0.25, 0.9234], ["Si", "2e", 0.8023, 0.25, 0.509]], "relaxed_in": "r²SCAN", "starting_structure": "a calculated one from the Alexandria database"}, "ground_state": {"method": "r²SCAN", "program": "dft", "energy_above_hull_meV_per_atom": 34, "magnetic_order": "none"}, "notes_on_the_results": {"notes": ["The free electrons' plasma energy is 3.66 eV (5.2 along b, 3.3 along a and 1.7 perpendicular to the ab plane). The plasmon is given for light polarised in the direction in which the crystal conducts best. That polarisation's ε₁ first rises through zero at 1.24 eV, but with an ε₂ of 11 that is too damped to count as a plasmon. The lowest zero that is sharp, or has little loss, is the plasmon at 14.96 eV.", "Up to 8 eV, the mean ε₂ of the transitions between bands has local peaks of 26 at 0.9 eV and 18 at 2.8 eV. For light polarised in the direction in which the crystal conducts best, the ε₂ of the transitions between bands is already over 1 at 0.3 eV, the lowest energy that is looked at, so no onset is given. A clear window, in which it stays under 1 just above the plasmon, is looked for only where the plasmon lies under 5 eV.", "At 633 nm, depending on the polarisation, the reflectance runs from 41 to 48%, a contrast of 7 points.", "The absorption of a small sphere of it in water has no strong, clear peak between 0.5 and 5 eV, but rises to 64 μm² per μm³ by 5 eV. The sphere's plasmon needs ε₁ near −3.5 and a small ε₂.", "From 0.34 eV to 0.62 eV the crystal is hyperbolic: ε₁ is negative for one polarisation and positive for another, and in both larger in size than ε₂. The loss matters least at 0.46 eV, where ε is −102 + 36i along b and 31 + 17i nearly perpendicular to the ab plane. Its lower end is set by the positive ε₁, and just beyond it ε is 16 + 17i perpendicular to the ab plane. Its upper end is set by the positive ε₁, and just beyond it ε is 32 + 32i nearly perpendicular to the ab plane."]}, "run_times": {"this_property": ["r²SCAN single point with independent-particle optics (8 atoms, 432 k-points, 216-point k-mesh for the optics, 90 bands, k·p interpolation between the k-points): 66 s on 4 vCPUs (AMD EPYC)."]}}